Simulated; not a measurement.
{"formula": "Ga2Ti2O7", "space_group": "P2_1/c", "property": "elastic stiffness", "method": {"name": "r²SCAN, from the stresses under strains of about 1% with the atoms relaxed, at 0 K", "program": "dft", "known_error": "In our tests of r²SCAN on semiconductors and insulators without moments, the bulk modulus was typically 6% from the measured one (167 crystals), and the shear modulus 4%, mostly too high (57)."}, "notes": ["The constants are the independent ones, in Voigt's notation, with x along a and y in the plane of a and b.", "The first three moduli are a polycrystal's, as Hill's means of Reuss's and Voigt's bounds, and they give the sound speeds and the Debye temperature. The hydrostatic bulk modulus is a single crystal's, in the limit of zero pressure. The minimum conductivity is Cahill's estimate of what vibrations alone would carry in the same solid fully disordered, at high temperature, and isn't the crystal's.", "An elastically stable crystal can still have unstable vibrations.", "The remaining notes are on the crystal's structure and ground state.", "In a wide-gap oxide of Ti, V, Nb, Ta, Mo or W, the gap in r²SCAN is typically 0 to 15% below the measured edge of absorption, by our tests."], "caution": "Some of these results are doubtful; see the notes after them.", "values": {"bulk_modulus_GPa": 87.3, "shear_modulus_GPa": 29.8, "young_modulus_GPa": 80.2, "poisson_ratio": 0.35, "elastically_stable": true, "elastic_constants_GPa": {"C11": 213, "C12": 78.4, "C13": 56.3, "C22": 178, "C23": 43.5, "C33": 167, "C44": 27.3, "C55": 33.1, "C66": 20.5, "C15": 28.9, "C25": 32.7, "C35": 26.2, "C46": 18.0}, "density_g_per_cm3": 4.18, "hydrostatic_bulk_modulus_GPa": 73.1, "bulk_modulus_bounds_GPa": [73.1, 102], "shear_modulus_bounds_GPa": [18.1, 41.5], "universal_anisotropy_index": 6.9, "bulk_over_shear_modulus": 2.93, "young_moduli_along_x_y_z_GPa": [166, 132, 139], "linear_compressibilities_along_x_y_z_per_TPa": [2.95, 5.19, 5.56], "longitudinal_sound_speed_km_per_s": 5.51, "transverse_sound_speed_km_per_s": 2.67, "mean_sound_speed_km_per_s": 3.0, "debye_temperature_K": 384, "minimum_lattice_thermal_conductivity_W_per_m_K": 1.1}, "structure": {"cell": {"a": 5.208, "b": 9.813, "c": 5.453, "beta": 98.59}, "sites": [["Ga", "4e", 0.3328, 0.187, 0.6557], ["Ti", "4e", 0.1673, 0.6167, 0.3273], ["O", "2a", 0, 0, 0], ["O", "4e", 0.0962, 0.2239, 0.3457], ["O", "4e", 0.3093, 0.001, 0.647], ["O", "4e", 0.431, 0.7172, 0.5244]], "relaxed_in": "r²SCAN", "starting_structure": "a calculated one from the Alexandria database"}, "ground_state": {"method": "r²SCAN", "program": "dft", "energy_above_hull_meV_per_atom": 97, "magnetic_order": "none"}, "notes_on_the_results": {"notes": ["The crystal is so anisotropic that its polycrystal's moduli are only a rough guide."]}, "run_times": {"this_property": ["r²SCAN relaxation in a fixed cell for the elastic constants, 9 runs (22 atoms, 72 k-points): from 38 s to 1.9 min (both of those: 6 steps) on 4 vCPUs, summing to 9.3 min."]}}